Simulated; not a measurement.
{"formula": "Mg3Ni2AuIn3", "space_group": "P-62m", "property": "Bader charges", "method": {"name": "r²SCAN, with Bader's analysis of the density", "program": "our DFT code", "known_error": "In our tests on over 100 crystals, our DFT code's and VASP's mean charges of an element differed by 0.01 e in the median, and by about 0.3 e at most, in perchlorates, where our DFT code's match a calculation with all the electrons."}, "notes": ["A Bader charge is not an oxidation state: in a salt it's usually smaller, and in an alloy it also counts how the atoms share the space.", "Our own script averages the atoms' charges, and gives any maximum of the density on a bond between two like atoms of a non-metal or metalloid to those atoms.", "Electrons between the atoms, as in an electride, count as an atom's unless the density has a maximum there.", "The values leave out spin–orbit coupling."], "structure": {"cell": {"a": 7.555, "c": 3.216}, "sites": [["Mg", "3f", 0.2854, 0, 0], ["Ni", "2c", "1/3", "2/3", 0], ["Au", "1b", 0, 0, 0.5], ["In", "3g", 0.6116, 0, 0.5]], "relaxed_in": "r²SCAN", "starting_structure": "a calculated one from the Alexandria database"}, "values": {"mean_charges_e": {"Mg": 1.57, "Ni": -0.88, "Au": -2.11, "In": -0.28}, "mean_basin_volumes_Å3": {"Mg": 6.0, "Ni": 19.5, "Au": 30.5, "In": 23.8}}, "ground_state": {"method": "r²SCAN", "program": "our DFT code", "energy_above_hull_meV_per_atom": 103, "magnetic_order": "none"}, "run_times": {"this_property": ["Our DFT code, r²SCAN single point with Bader charges (9 atoms, 735 k-points): 40 s on 4 vCPUs (Intel Xeon)."]}}